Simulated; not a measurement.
{"formula": "Sr3Ni2Cu2P4", "space_group": "P-3m1", "property": "Bader charges", "method": {"name": "r²SCAN, with Bader's analysis of the density", "program": "our DFT code", "known_error": "In our tests on over 100 crystals, our DFT code's and VASP's mean charges of an element differed by 0.01 e in the median, and by about 0.3 e at most, in perchlorates, where our DFT code's match a calculation with all the electrons."}, "notes": ["Sites are numbered by element in the order of the structure's list, and are given only where an element's atoms differ by 0.05 e or more.", "A Bader charge is not an oxidation state: in a salt it's usually smaller, and in an alloy it also counts how the atoms share the space.", "Our own script averages the atoms' charges, and gives any maximum of the density on a bond between two like atoms of a non-metal or metalloid to those atoms.", "Electrons between the atoms, as in an electride, count as an atom's unless the density has a maximum there."], "values": {"mean_charges_e": {"Sr": 1.39, "Ni": 0.12, "Cu": -0.09, "P": -1.06}, "charges_of_unlike_sites_e": {"P1": -1.26, "P2": -0.85}, "mean_basin_volumes_Å3": {"Sr": 18.1, "Ni": 14.3, "Cu": 16.3, "P": 23.9}}, "structure": {"cell": {"a": 3.963, "c": 15.524}, "sites": [["Sr", "1a", 0, 0, 0], ["Sr", "2c", 0, 0, 0.285], ["Ni", "2d", "1/3", "2/3", 0.4479], ["Cu", "2d", "1/3", "2/3", 0.8572], ["P", "2d", "1/3", "2/3", 0.1404], ["P", "2d", "1/3", "2/3", 0.5866]], "relaxed_in": "r²SCAN", "starting_structure": "a calculated one from the Alexandria database"}, "ground_state": {"method": "r²SCAN", "program": "our DFT code", "energy_above_hull_meV_per_atom": 59, "magnetic_order": "none"}, "run_times": {"this_property": ["Our DFT code, r²SCAN single point with Bader charges (11 atoms, 588 k-points): 43 s on 4 vCPUs (AMD EPYC)."]}}